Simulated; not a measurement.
{"formula": "CuNiSeS", "space_group": "R3m", "property": "magnetic ground state among collinear orders", "method": {"name": "r²SCAN", "program": "dft", "known_error": "On metals of V to Ni other than oxides and halides in our tests, it told rightly whether a magnet has a net moment or is an antiferromagnet in 82 of 96, made strong magnets' net moments 14% too large on average, and gave moments to 13 of 22 that have no magnetic order. Its competing phases and elements may have used any of our builds. Put on one zero, their energies agreed within 0.13 meV per atom in nine of ten, but about one magnetic run in fifty ended in another state."}, "notes": ["The moments are spins alone, and a site's is that within a sphere whose radius is about 0.4 of its atom's shortest bond.", "Plain r²SCAN's moments in the antiferromagnetic metals that we tested were about right where the measured ones are large, but 1 to 2 μB too high where those are about 2 μB or less. Plain r²SCAN also gives moments, small or large, to many metals that have no magnetic order.", "Without a U, r²SCAN can turn an insulating sulfide or selenide with moments into a metal, as r²SCAN did GaV₄S₈ in our tests, though most such metals had no gap in HSE06 either."], "caution": "Some of these results are doubtful; see the notes after them.", "structure": {"cell": {"a": 3.722, "c": 18.178}, "sites": [["Cu", "3a", 0, 0, 0], ["Ni", "3a", 0, 0, 0.4863], ["Se", "3a", 0, 0, 0.8674], ["S", "3a", 0, 0, 0.3672]], "relaxed_in": "r²SCAN", "starting_structure": "a calculated one from the Alexandria database"}, "values": {"magnetic_order": "antiferromagnetic", "kind_of_order_is_decided_in_this_method": true, "net_moment_μB_per_formula_unit": 0.0, "site_moments_μB": {"Ni": [0.88, -0.88], "S": [0.06, -0.06]}, "list_of_orders": [{"order": "the ground state's order (spins opposed in 2/3 of the Ni–Ni pairs at 3.68 Å and 1/3 at 6.44 Å)", "energy_meV_per_magnetic_atom": -28}, {"order": "spins opposed in 2/3 of the Ni–Ni pairs at 3.68 Å and 2/3 at 6.44 Å (0.7 μB on Ni)", "energy_meV_per_magnetic_atom": -8.0}, {"order": "spins opposed in none of the Ni–Ni pairs at 3.68 Å and all at 6.44 Å (0.6 μB on Ni)", "energy_meV_per_magnetic_atom": -2.9}, {"order": "parallel spins (0.1 μB on Ni)", "energy_meV_per_magnetic_atom": 0}]}, "ground_state": {"method": "r²SCAN", "program": "dft", "energy_above_hull_meV_per_atom": 65}, "notes_on_the_results": {"notes": ["By their coarse meshes of k-points, the list's energies can be several meV off.", "Spins are opposed in 2/3 of the Ni–Ni pairs at 3.72 Å. The spins form alternating (101) layers, 3.2 Å apart.", "This is the lowest state found from six collinear starts. The list's distances and energies, per Ni, are from rougher runs with fewer k-points, on the structure relaxed from parallel spins. With the two compared states relaxed and with the full k-points, this state lies 39 meV per Ni below parallel spins. The list leaves out the state without moments, which lies at +3.2.", "In its magnetic order, a distortion strains the crystal by up to 0.4% and shifts atoms by up to 0.02 Å, which is averaged out in the structure that is given."]}}